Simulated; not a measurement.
{"formula": "RbTiSbO4", "space_group": "P2_1/m", "property": "effective masses", "method": {"name": "r²SCAN without spin–orbit coupling or phonons, as the bare bands' conductivity masses, averaged over each edge's carriers at 300 K", "program": "The DFT code and BoltzTraP2 26.3.1", "known_error": "In our tests against HSE06 with spin–orbit coupling, r²SCAN's mean masses were 8% off for the electrons of 12 semiconductors and 13% off for the holes of nine, which were mostly too light."}, "notes": ["A carrier's mass is the harmonic mean over directions.", "The distance to the next band is the least at one k-point, among the states within 0.1 eV of the edge.", "Coordinates of k are in the reciprocal axes of the conventional cell.", "The remaining notes are on the crystal's structure and ground state.", "In a wide-gap oxide of Ti, V, Nb, Ta, Mo or W, the gap in r²SCAN is typically 0 to 15% below the measured edge of absorption, by our tests."], "values": {"electron_mass_mₑ": 1.9, "electron_masses_by_direction_mₑ": {"along b": 1.3, "at 9° from a": 2.2, "at 9° from the normal to the ab plane": 3.3}, "electron_density_of_states_mass_mₑ": 3.2, "effective_density_of_conduction_states_at_300_K_per_cm3": 1.4e+20, "conduction_bottom_at": "near k = (0, 0.2, 0.5)", "distance_to_the_next_conduction_band_eV": 0.56, "hole_mass_mₑ": 1.9, "hole_masses_by_direction_mₑ": {"normal to the ab plane": 1.1, "along a": 2.5, "along b": 4.4}, "hole_density_of_states_mass_mₑ": 2.3, "effective_density_of_valence_states_at_300_K_per_cm3": 8.6e+19, "valence_top_at": "zone-boundary point k = (0.5, 0, 0)", "distance_to_the_next_valence_band_eV": 0.48}, "structure": {"cell": {"a": 6.728, "b": 5.995, "c": 7.174, "beta": 113.2}, "sites": [["Rb", "2e", 0.18, 0.25, 0.4716], ["Ti", "2e", 0.5849, 0.25, 0.2733], ["Sb", "2e", 0.7862, 0.25, 0.857], ["O", "2e", 0.7527, 0.25, 0.1299], ["O", "2e", 0.774, 0.25, 0.5287], ["O", "4f", 0.4215, 0.5046, 0.2397]], "relaxed_in": "r²SCAN", "starting_structure": "a calculated one from the Alexandria database"}, "ground_state": {"method": "r²SCAN", "program": "dft", "energy_above_hull_meV_per_atom": 50, "magnetic_order": "none"}, "run_times": {"this_property": ["r²SCAN single point with band energies, 5 runs (14 atoms, 36 k-points): from 8 s (bands at 261 k-points) to 27 s (bands at 320 k-points) on 16 vCPUs, summing to 82 s.", "r²SCAN single point with band energies (14 atoms, 36 k-points, bands at 1 k-point): 11 s on 4 vCPUs (Intel Xeon).", "BoltzTraP2, band interpolation and Boltzmann transport (14 atoms, 4 bands, 571 irreducible k-points): 5 s on 4 vCPUs (AMD EPYC).", "Together these used 23 vCPU-minutes."]}}